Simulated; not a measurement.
{"formula": "CuTaSe3", "space_group": "Pnma", "property": "elastic stiffness", "method": {"name": "r²SCAN, from the stresses under strains of about 1% with the atoms relaxed, at 0 K", "program": "dft", "known_error": "In our tests of r²SCAN on semiconductors and insulators without moments, the bulk modulus was typically 6% from the measured one (167 crystals), and the shear modulus 4%, mostly too high (57). The strained cells have tetrahedra with Blöchl's correction."}, "notes": ["The constants are the independent ones, in Voigt's notation, with x along a and y in the plane of a and b.", "The first three moduli are a polycrystal's, as Hill's means of Reuss's and Voigt's bounds, and they give the sound speeds and the Debye temperature. The hydrostatic bulk modulus is a single crystal's, in the limit of zero pressure. The minimum conductivity is Cahill's estimate of what vibrations alone would carry in the same solid fully disordered, at high temperature, and isn't the crystal's.", "An elastically stable crystal can still have unstable vibrations.", "The values leave out spin–orbit coupling.", "The remaining notes are on the crystal's structure and ground state.", "r²SCAN puts Cu's and Ag's filled d levels too high, so such a compound's gap is typically 0.6 to 1.1 eV too narrow, and can close."], "values": {"bulk_modulus_GPa": 44.2, "shear_modulus_GPa": 24.6, "young_modulus_GPa": 62.3, "poisson_ratio": 0.27, "elastically_stable": true, "elastic_constants_GPa": {"C11": 65.3, "C12": 29.2, "C13": 32.0, "C22": 128, "C23": 18.3, "C33": 60.1, "C44": 19.6, "C55": 31.8, "C66": 22.4}, "density_g_per_cm3": 7.12, "hydrostatic_bulk_modulus_GPa": 42.7, "bulk_modulus_bounds_GPa": [42.7, 45.8], "shear_modulus_bounds_GPa": [22.9, 26.3], "universal_anisotropy_index": 0.82, "bulk_over_shear_modulus": 1.8, "young_moduli_along_x_y_z_GPa": [45.2, 114, 44.3], "linear_compressibilities_along_x_y_z_per_TPa": [7.9, 4.44, 11.1], "longitudinal_sound_speed_km_per_s": 3.29, "transverse_sound_speed_km_per_s": 1.86, "mean_sound_speed_km_per_s": 2.07, "debye_temperature_K": 218, "minimum_lattice_thermal_conductivity_W_per_m_K": 0.49}, "structure": {"cell": {"a": 9.983, "b": 3.644, "c": 12.354}, "sites": [["Cu", "4c", 0.2254, 0.25, 0.2188], ["Ta", "4c", 0.3919, 0.25, 0.8674], ["Se", "4c", 0.282, 0.25, 0.4045], ["Se", "4c", 0.4181, 0.25, 0.0984], ["Se", "4c", 0.4197, 0.25, 0.673]], "relaxed_in": "r²SCAN", "starting_structure": "a calculated one from the Alexandria database"}, "ground_state": {"method": "r²SCAN", "program": "dft", "energy_above_hull_meV_per_atom": 0, "magnetic_order": "none"}, "run_times": {"this_property": ["r²SCAN relaxation in a fixed cell for the elastic constants, 7 runs (20 atoms, 756 k-points): from 89 s (3 steps) to 4.7 min (9 steps) on 16 vCPUs (Intel Xeon), summing to 19 min.", "r²SCAN single point for the elastic constants (20 atoms, 756 k-points): 1.7 min on 16 vCPUs (Intel Xeon).", "Together these used 5.5 vCPU-hours."]}}